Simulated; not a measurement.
{"formula": "CaMg(CO3)2", "space_group": "R-3", "property": "relaxed structure and formation energy", "method": {"name": "r²SCAN", "program": "dft", "known_error": "On oxides and halides in our tests, it missed measured formation enthalpies by 0.07 eV per atom and volumes by 1% on average. Its competing phases and elements may have used one too. Put on one zero, their energies agreed within 0.13 meV per atom in nine of ten, but about one magnetic run in fifty ended in another state."}, "notes": ["A learned potential took the relaxation's first steps, and DFT finished it. No distortion of lower symmetry was looked for, except any that an order of spins or orbitals brings, so the crystal may be unstable against one.", "The hull is built from a list of measured and predicted phases of these elements, in the same method. Most of those were relaxed by a learned potential and then loosely by DFT, which in a few left the potential's cell as it was.", "The formation energy is relative to fcc Ca, hcp Mg, graphite and O₂ molecules.", "Our list of phases has no other structure of this formula, so none was compared.", "The gap in r²SCAN is typically 20 to 30% too narrow, by our tests."], "values": {"formation_energy_eV_per_atom": -2.328, "energy_above_hull_meV_per_atom": 0, "cohesive_energy_eV_per_atom": 5.93, "band_gap_eV": 5.87, "gap_is_direct": false, "least_direct_gap_eV": 6.25, "density_g_per_cm3": 2.88, "volume_Å3_per_atom": 10.64, "magnetic_order": "none", "dimensions_of_bonding": 3, "is_polar": false, "nearest_neighbours_Å": {"C–O": 1.28, "Mg–O": 2.08, "Ca–O": 2.38}, "neighbours": {"Ca": "6 O at 2.38 Å [CaO₆ octahedron]", "Mg": "6 O at 2.08 Å [MgO₆ octahedron]", "C": "3 O at 1.28 Å", "O": "1 C at 1.28 Å, 1 Mg at 2.08 Å and 1 Ca at 2.38 Å"}, "shortest_distances_of_other_pairs_Å": {"Ca–Mg": 3.84}, "lowest_mixture_of_other_formulas": [{"formula": "CaCO3", "space_group": "R-3c", "share_of_atoms": 0.5, "formation_energy_eV_per_atom": -2.433, "structure_is_from": "the Materials Project"}, {"formula": "MgCO3", "space_group": "R-3c", "share_of_atoms": 0.5, "formation_energy_eV_per_atom": -2.211, "structure_is_from": "the Materials Project"}], "energy_above_that_mixture_meV_per_atom": -6}, "measured": ["Measured at 297 K: a = 4.807 Å and c = 16.002 Å (Reeder and Markgraf, American Mineralogist 71, 795, 1986; COD 9001004). The relaxed volume is 0.3% smaller. In the measured cell, the relaxed fractional coordinates put every atom within 0.01 Å of its measured place.", "The measured enthalpy of formation is −2.409 eV per atom, at 298.15 K, by hydrochloric acid solution calorimetry, taken here to be of the form with space group R-3 (Hemingway and Robie, U.S. Geological Survey Open-File Report 94-575, 1994).", "The measured bulk modulus is 94 GPa, at room temperature, by x-ray diffraction under pressure, on a single crystal (Merlini et al., 2016).", "The measured isotropic shear modulus is 45.7 GPa (quoted by Schmitt, Treatise on Geophysics, 2015).", "The measured isotropic Poisson's ratio is 0.293 (assessed by Schmitt, Treatise on Geophysics, 2015).", "The measured longitudinal speed of sound is 7.34 km/s, the highest of three published values, the lowest 6.93 km/s, on a single crystal (quoted by Weger et al., Minerals, 2024).", "The measured heat capacity is 15.75 J/(K·mol of atoms), at 298 K (assessed by Robie and Hemingway, U.S. Geological Survey Bulletin 2131, 1995).", "The measured standard entropy is 15.52 J/(K·mol of atoms), at 298 K (assessed by Robie and Hemingway, U.S. Geological Survey Bulletin 2131, 1995).", "The measured quadrupole coupling of its Mg atoms is 0.9 MHz, for ²⁵Mg, by magic-angle-spinning NMR (MacKenzie and Meinhold, American Mineralogist, 1994).", "The measured isotropic chemical shift of its C atoms is 167.7 ppm, relative to tetramethylsilane, by magic-angle-spinning NMR, on a natural sample (Papenguth et al., American Mineralogist, 1989).", "The measured elastic constants are C₁₃ = 59 GPa, C₃₃ = 115 GPa and C₄₄ = 40.5 GPa, by Brillouin spectroscopy, on a single crystal (quoted by Pennacchioni, thesis, 2022).", "The measured elastic constants are C₁₁ = 206 GPa and C₁₂ = 69 GPa, by Brillouin spectroscopy (quoted by Pennacchioni, thesis, 2022).", "A measured enthalpy of formation is usually for about 298 K, and from the elements in their standard states. It includes zero-point motion and the heat that the compound and its elements take up from 0 K, which a calculated formation energy leaves out.", "Measured: density 2.87 g/cm³ (dolomite, specific gravity).", "Measured: density 2.84 g/cm³ (dolomite, 298 K, approximate).", "Measured: density 2.85 g/cm³ (dolomite).", "Measured: formation enthalpy -558.8 kcal/mol (298 K).", "Measured: formation enthalpy -2314.2 kJ/mol (dolomite, 298 K).", "Measured: formation enthalpy -558.8 kcal/mol, or -2.423 eV/atom (298 K).", "Measured: volume 10.72 Å³/atom (diffraction).", "Measured: volume 10.69 Å³/atom (diffraction)."], "structure": {"cell": {"a": 4.81, "c": 15.937}, "sites": [["Ca", "3a", 0, 0, 0], ["Mg", "3b", 0, 0, 0.5], ["C", "6c", 0, 0, 0.2427], ["O", "18f", 0.0342, 0.2826, 0.2437]], "relaxed_in": "r²SCAN", "before_relaxation": {"source": "a measured one from the Crystallography Open Database", "space_group": "R-3", "cell": {"a": 4.807, "c": 16.002}, "sites": [["Ca", "3a", 0, 0, 0], ["Mg", "3b", 0, 0, 0.5], ["C", "6c", 0, 0, 0.2429], ["O", "18f", 0.0354, 0.2834, 0.2439]]}}, "notes_on_the_results": {"notes": ["Through its 6 O, Ca shares corners with 6 Mg and 6 C. Through its 6 O, Mg shares corners with 6 Ca and 6 C. Through its 3 O, C shares corners with 3 Ca and 3 Mg.", "The relaxed crystal is itself among the listed phases, one from the Materials Project, and the Materials Project or the COD lists a sample in its space group.", "No moments survive from a start with parallel spins.", "The band gap is indirect, from a point near k = (0.47, 0.09, 0.11) to a point near k = (0, 0, 1.18). The least direct gap lies at the zone-boundary point k = (0, 0.5, 1). Here k is in the reciprocal axes of the conventional cell."]}, "run_times": {"relaxation_and_ground_state": ["r²SCAN single point, 2 runs (10 atoms): 9 s (432 k-points) and 10 s (98 k-points, spin-polarised) on 4 vCPUs (AMD EPYC).", "r²SCAN relaxation (10 atoms, 98 k-points, 5 steps): 9 s on 4 vCPUs (AMD EPYC).", "r²SCAN single point with band energies, 3 runs (10 atoms, 98 k-points): from 6 s (bands at 26 k-points) to 14 s (bands at 140 k-points) on 4 vCPUs (AMD EPYC), summing to 30 s.", "Together these used 3.9 vCPU-minutes."]}}